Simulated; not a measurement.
{"molecule": "Nb(SiMe3)Cl4", "what": "How tetrachloro(trimethylsilyl)niobium ionises, takes up an electron and breaks into ions, in the gas", "formula": "C3H9Cl4NbSi", "ligands": {"SiMe3": "trimethylsilyl"}, "about": "Each species is calculated as one molecule in vacuum, in its lowest form found. Molecules are chosen to fill series, and some have never been made.", "series": ["The ions of NbCl4X, in the gas", "Ions by the loss of X from NbCl4X, in the gas", "Ions by the loss of Cl from NbCl4X, in the gas"], "method": {"program": "PySCF 2.15.1, with density fitting. Our own code converges most of its orbitals, by direct minimisation, moves the atoms, and does some of its sums in a faster order.", "structures": "Relaxed in ωB97X-D3(BJ) and def2-TZVP (def2-SVP on C and H past 12 atoms), with core potentials beyond Kr, and with diffuse s and p functions for an anion. Differences of its forces gave the harmonic vibrations. Hirshfeld's charges and spins rest on spherical, spin-restricted Hartree–Fock atoms in their ground configurations, with fractional fillings.", "search": "A neutral's shapes, conformers and spins were searched with the learned potential OrbMol-v2, and then with DFT. Each ion was relaxed in its likely spins, first in def2-SVP, from the neutral's structure, from forms that the potential proposed and, with up to 8 atoms, from stretched and bent ones. It's the lowest form that any start reached, even if its bonds changed. Other isomers weren't searched for, and may lie lower.", "energies": "Differences of single points on those structures, with all electrons and scalar relativity (X2C), in x2c-TZVPPall with diffuse s, p and d functions (on H, x2c-TZVPall with a diffuse s). Each electronic state is the lowest found in ωB97X-D3(BJ), and the other methods start from it. Open shells are unrestricted, and so is a singlet where that was found to lower it. The main method is ωB97M-V, whose VV10 term is added after convergence, and B2GP-PLYP is a double hybrid. Each species has the spin that is lowest in ωB97M-V, unless all three other functionals put another lower. PBE0, and r²SCAN more so, tend to spread a hole or an extra electron too widely, which makes such ions too stable. An anion counts only if it holds its electron, in ωB97M-V and at its own structure, since the energy of one that doesn't depends on the basis.", "shared_terms": "Every method's value includes the same spin–orbit shift, from two-component X2C with Boettger's screening, in a split-valence basis, with 30% exact and 70% non-collinear Slater exchange, whose spin part is scaled where a transition metal's spin would otherwise change. In tests that scaling itself lowered a state by up to 0.14 eV (2% of an ionisation energy), and which states had it isn't recorded. The shift can also miss much of a degenerate level's lowering, which matters most in small radicals of heavy metals. Adiabatic values and thresholds are for 0 K, with the same unscaled zero-point energies. Vertical ones have none. An affinity is positive where the anion lies below the neutral.", "neutrals_whose_search_was_refined_in_PBE0-D3(BJ)_in_dft": ["Nb(SiMe3)Cl4", "NbCl4", "SiMe3"]}, "checks_against_measurements": ["On 24 measured vertical ionisation energies of transition metals' compounds (d⁰ and d¹⁰ halides and oxides, metallocenes and two carbonyls), ωB97M-V is off by a mean of 0.22 eV (2.3%), which passes the limit of 5% that was set beforehand, as do its trends. It had no case like this one, so this counts as unchecked.", "On 23 measured adiabatic ionisation energies of transition metals' compounds (small oxides, carbonyls, Cp compounds and three monofluorides), ωB97M-V is off by a mean of 0.22 eV (2.9%), which passes the limit of 5% that was set beforehand, as do its trends. It had no case like this one, so this counts as unchecked.", "On 36 measured adiabatic electron affinities of transition metals' compounds (mostly oxides and carbonyls, with only two halides), ωB97M-V is off by a mean of 0.20 eV (9.8%), which passes the limit of 12% that was set beforehand, as do its trends. It had no case like this one, so this counts as unchecked.", "On 14 measured vertical detachment energies (two thirds of them of metal halides' closed-shell anions), ωB97M-V is off by a mean of 0.13 eV (2.7%), but that is too few to judge. It gave no value for 1 more. Its mean signed error is -2.0%, and its largest is 0.22 eV. Its differences between related molecules are 17% off, and 5 of the 5 that are clearly not zero have the right sign. The other methods' mean errors are PBE0-D3(BJ) 11.1% on 14, r²SCAN-D4 15.0% on 14, B2GP-PLYP-D3(BJ) 5.4% on 14, CCSD(T) 1.2% on 14.", "On 16 measured thresholds of dissociative ionisation (of halomethanes, three hydrides and three carbonyls), ωB97M-V is off by a mean of 0.25 eV (2.1%), which passes the limit of 3% that was set beforehand, as do its trends. It had no case like this one, so this counts as unchecked.", "Vertical affinities and the other thresholds have no check of their own."], "check_of_the_search": "120 of these molecules, of up to 25 atoms, were drawn at random and calculated again from other starts, with twice the search. Of 63 main-group ones, 59 kept their ionisation energies and adiabatic affinity within 0.05 eV (about 0.5% of an ionisation energy), and in 1 a value changed by over 0.2 eV or only one search found the ion. Of 57 with a transition metal, 54 kept their ionisation energies and adiabatic affinity within 0.05 eV (about 0.5% of an ionisation energy), and in none a value changed by over 0.2 eV or only one search found the ion.", "check_in_a_second_code": "Psi4 1.11 repeated ωB97M-V's single points for 56 small molecules drawn at random, from its own first guess and with no search for the electronic state. Of 99 adiabatic ionisation energies and affinities, 88 agree within 0.02 eV (about 0.2% of an ionisation energy, or 1% of an affinity), and 9 differ by over 0.1 eV. In 8 of those Psi4's total energies are the higher, as they would be if it stopped in a higher state. The median difference is 0.3 meV. ", "doubts": ["Some of these results are doubtful; see the notes after them."], "ionisation": {"vertical_ionisation_energy": {"eV": {"ωB97M-V": 8.85, "PBE0-D3(BJ)": 8.61, "r²SCAN-D4": 8.43, "B2GP-PLYP-D3(BJ)": 8.72}, "agreement": "They agree on its sign, and span 0.42 eV (5% of ωB97M-V's).", "of_which_eV": {"spin–orbit": 0.0}}, "adiabatic_ionisation_energy": {"the_ion_is": "rearranged", "eV": {"ωB97M-V": 6.61, "PBE0-D3(BJ)": 6.69, "r²SCAN-D4": 6.76, "B2GP-PLYP-D3(BJ)": 6.85}, "agreement": "They agree on its sign, and span 0.24 eV (4% of ωB97M-V's).", "of_which_eV": {"zero-point": -0.01, "spin–orbit": 0.0}}, "the_ion's_relaxation_from_the_neutral's_structure_in_ωB97M-V_eV": -2.24, "the_orbital_that_is_emptied_in_ωB97M-V": {"percent_on": {"Nb 4d": 38, "Si 3p": 23, "Cl 3p": 17, "C 2p": 9, "H 1s": 4, "beyond the free atoms' filled and partly filled shells": 4}, "rms_radius_Å": 2.0, "without_that_electron_it_is_a": "doublet"}, "notes": ["Nb(SiMe3)Cl4⁺ has 1 stretched or broken Nb–Si bond (3.86 Å) and 1 new Si–Cl contact at a bonding distance (2.29 Å).", "A spectrum is unlikely to show the adiabatic value, since that form is so unlike the neutral, and a barrier may lie between them."]}, "attachment": {"vertical_electron_affinity": {"eV": {"ωB97M-V": 2.24, "PBE0-D3(BJ)": 2.12, "r²SCAN-D4": 1.93, "B2GP-PLYP-D3(BJ)": 2.03}, "agreement": "They agree on its sign, and span 0.31 eV (14% of ωB97M-V's).", "of_which_eV": {"spin–orbit": 0.01}}, "adiabatic_electron_affinity": {"eV": {"ωB97M-V": 2.77, "PBE0-D3(BJ)": 2.58, "r²SCAN-D4": 2.47, "B2GP-PLYP-D3(BJ)": 2.53}, "agreement": "They agree on its sign, and span 0.30 eV (11% of ωB97M-V's).", "of_which_eV": {"zero-point": 0.05, "spin–orbit": 0.0}}, "anion's_vertical_detachment_energy": {"eV": {"ωB97M-V": 3.15, "PBE0-D3(BJ)": 2.98, "r²SCAN-D4": 2.76, "B2GP-PLYP-D3(BJ)": 2.91}, "agreement": "They agree on its sign, and span 0.39 eV (12% of ωB97M-V's).", "of_which_eV": {"spin–orbit": 0.0}}, "the_ion's_relaxation_from_the_neutral's_structure_in_ωB97M-V_eV": -0.48, "the_extra_electron's_orbital_in_the_relaxed_anion_in_ωB97M-V": {"percent_on": {"Nb 4d": 75, "Cl 3p": 20, "beyond the free atoms' filled and partly filled shells": 5}, "rms_radius_Å": 1.6, "without_that_electron_it_is_a": "singlet"}}, "breaking": {"a_threshold_is": "The least energy that an electron has to bring, for two parts at rest in their lowest forms. An ion can appear later than that, since no barrier or rate of breaking is calculated, and attachment happens only at the molecule's resonances, which aren't calculated either. A negative threshold means that the step gives out energy. To break a bond into neutrals or an ion pair, an electron usually has to excite the molecule first, which can take several eV more than the energy given. Only the breaks that are listed were calculated, and another, such as one within a ligand or the loss of H2 or HX, may need less.", "breaks": [{"parts": [{"species": "NbCl4", "name": "niobium tetrachloride", "spins": {"NbCl4": "doublet", "NbCl4⁺": "singlet", "NbCl4⁻": "triplet"}, "in_ωB97M-V_eV": {"adiabatic ionisation energy": 7.92, "adiabatic electron affinity": 2.69}}, {"species": "SiMe3", "name": "trimethylsilyl radical", "spins": {"SiMe3": "doublet", "SiMe3⁺": "singlet", "SiMe3⁻": "singlet"}, "in_ωB97M-V_eV": {"adiabatic ionisation energy": 6.05, "adiabatic electron affinity": 0.92}}], "thresholds": [{"bond dissociation energy at 0 K": "Nb(SiMe3)Cl4 → NbCl4 + SiMe3", "eV": {"ωB97M-V": 1.62, "PBE0-D3(BJ)": 1.57, "r²SCAN-D4": 1.54, "B2GP-PLYP-D3(BJ)": 1.8}, "agreement": "They agree on its sign, and span 0.26 eV (16% of ωB97M-V's).", "of_which_eV": {"zero-point": -0.08, "spin–orbit": 0.0}}, {"dissociative ionisation": "e⁻ + Nb(SiMe3)Cl4 → NbCl4⁺ + SiMe3 + 2 e⁻", "eV": {"ωB97M-V": 9.54, "PBE0-D3(BJ)": 9.34, "r²SCAN-D4": 9.13, "B2GP-PLYP-D3(BJ)": 9.42}, "agreement": "They agree on its sign, and span 0.41 eV (4% of ωB97M-V's).", "of_which_eV": {"zero-point": -0.05, "spin–orbit": 0.0}, "dissociation_energy_of_Nb(SiMe3)Cl4⁺_into_these_in_ωB97M-V_eV": 2.94}, {"dissociative ionisation": "e⁻ + Nb(SiMe3)Cl4 → NbCl4 + SiMe3⁺ + 2 e⁻", "eV": {"ωB97M-V": 7.67, "PBE0-D3(BJ)": 7.8, "r²SCAN-D4": 7.83, "B2GP-PLYP-D3(BJ)": 7.96}, "agreement": "They agree on its sign, and span 0.29 eV (4% of ωB97M-V's).", "of_which_eV": {"zero-point": -0.1, "spin–orbit": 0.0}, "dissociation_energy_of_Nb(SiMe3)Cl4⁺_into_these_in_ωB97M-V_eV": 1.06}, {"dissociative attachment": "e⁻ + Nb(SiMe3)Cl4 → NbCl4⁻ + SiMe3", "eV": {"ωB97M-V": -1.07, "PBE0-D3(BJ)": -0.98, "r²SCAN-D4": -0.88, "B2GP-PLYP-D3(BJ)": -0.7}, "agreement": "They agree on its sign, and span 0.37 eV (35% of ωB97M-V's).", "of_which_eV": {"zero-point": -0.11, "spin–orbit": 0.0}, "dissociation_energy_of_Nb(SiMe3)Cl4⁻_into_these_in_ωB97M-V_eV": 1.69}, {"dissociative attachment": "e⁻ + Nb(SiMe3)Cl4 → NbCl4 + SiMe3⁻", "eV": {"ωB97M-V": 0.7, "PBE0-D3(BJ)": 0.85, "r²SCAN-D4": 0.86, "B2GP-PLYP-D3(BJ)": 1.03}, "agreement": "They agree on its sign, and span 0.33 eV (47% of ωB97M-V's).", "of_which_eV": {"zero-point": -0.14, "spin–orbit": 0.0}, "dissociation_energy_of_Nb(SiMe3)Cl4⁻_into_these_in_ωB97M-V_eV": 3.47}, {"ion pair": "e⁻ + Nb(SiMe3)Cl4 → NbCl4⁻ + SiMe3⁺ + e⁻", "eV": {"ωB97M-V": 4.97, "PBE0-D3(BJ)": 5.26, "r²SCAN-D4": 5.41, "B2GP-PLYP-D3(BJ)": 5.46}, "agreement": "They agree on its sign, and span 0.49 eV (10% of ωB97M-V's).", "of_which_eV": {"zero-point": -0.13, "spin–orbit": 0.0}}]}, {"parts": [{"species": "Nb(SiMe3)Cl3", "name": "trichloro(trimethylsilyl)niobium", "spins": {"Nb(SiMe3)Cl3": "doublet", "Nb(SiMe3)Cl3⁺": "singlet", "Nb(SiMe3)Cl3⁻": "triplet"}, "in_ωB97M-V_eV": {"adiabatic ionisation energy": 7.2, "adiabatic electron affinity": 2.38}}, {"species": "Cl", "name": "chlorine atom", "spins": {"Cl": "doublet", "Cl⁺": "triplet", "Cl⁻": "singlet"}, "in_ωB97M-V_eV": {"adiabatic ionisation energy": 12.99, "adiabatic electron affinity": 3.59}}], "thresholds": [{"bond dissociation energy at 0 K": "Nb(SiMe3)Cl4 → Nb(SiMe3)Cl3 + Cl", "eV": {"ωB97M-V": 3.28, "PBE0-D3(BJ)": 3.36, "r²SCAN-D4": 3.52, "B2GP-PLYP-D3(BJ)": 3.46}, "agreement": "They agree on its sign, and span 0.24 eV (7% of ωB97M-V's).", "of_which_eV": {"zero-point": -0.07, "spin–orbit": -0.04}}, {"dissociative ionisation": "e⁻ + Nb(SiMe3)Cl4 → Nb(SiMe3)Cl3⁺ + Cl + 2 e⁻", "eV": {"ωB97M-V": 10.48, "PBE0-D3(BJ)": 10.48, "r²SCAN-D4": 10.53, "B2GP-PLYP-D3(BJ)": 10.5}, "agreement": "They agree on its sign, and span 0.05 eV (0% of ωB97M-V's).", "of_which_eV": {"zero-point": -0.05, "spin–orbit": -0.04}, "dissociation_energy_of_Nb(SiMe3)Cl4⁺_into_these_in_ωB97M-V_eV": 3.87}, {"dissociative ionisation": "e⁻ + Nb(SiMe3)Cl4 → Nb(SiMe3)Cl3 + Cl⁺ + 2 e⁻", "eV": {"ωB97M-V": 16.27, "PBE0-D3(BJ)": 16.33, "r²SCAN-D4": 16.54, "B2GP-PLYP-D3(BJ)": 16.34}, "agreement": "They agree on its sign, and span 0.27 eV (2% of ωB97M-V's).", "of_which_eV": {"zero-point": -0.07, "spin–orbit": -0.02}, "dissociation_energy_of_Nb(SiMe3)Cl4⁺_into_these_in_ωB97M-V_eV": 9.66}, {"dissociative attachment": "e⁻ + Nb(SiMe3)Cl4 → Nb(SiMe3)Cl3⁻ + Cl", "eV": {"ωB97M-V": 0.91, "PBE0-D3(BJ)": 1.08, "r²SCAN-D4": 1.28, "B2GP-PLYP-D3(BJ)": 1.26}, "agreement": "They agree on its sign, and span 0.37 eV (41% of ωB97M-V's).", "of_which_eV": {"zero-point": -0.11, "spin–orbit": -0.04}, "dissociation_energy_of_Nb(SiMe3)Cl4⁻_into_these_in_ωB97M-V_eV": 3.67}, {"dissociative attachment": "e⁻ + Nb(SiMe3)Cl4 → Nb(SiMe3)Cl3 + Cl⁻", "eV": {"ωB97M-V": -0.3, "PBE0-D3(BJ)": -0.16, "r²SCAN-D4": -0.05, "B2GP-PLYP-D3(BJ)": -0.05}, "agreement": "They leave its sign open, as one is within 0.05 eV of zero, and span 0.25 eV (83% of ωB97M-V's).", "of_which_eV": {"zero-point": -0.07, "spin–orbit": 0.0}, "dissociation_energy_of_Nb(SiMe3)Cl4⁻_into_these_in_ωB97M-V_eV": 2.47}, {"ion pair": "e⁻ + Nb(SiMe3)Cl4 → Nb(SiMe3)Cl3⁺ + Cl⁻ + e⁻", "eV": {"ωB97M-V": 6.89, "PBE0-D3(BJ)": 6.96, "r²SCAN-D4": 6.95, "B2GP-PLYP-D3(BJ)": 6.99}, "agreement": "They agree on its sign, and span 0.10 eV (1% of ωB97M-V's).", "of_which_eV": {"zero-point": -0.05, "spin–orbit": 0.0}}]}], "notes": ["In ωB97M-V the lowest dissociative ionisation here is e⁻ + Nb(SiMe3)Cl4 → NbCl4 + SiMe3⁺ + 2 e⁻, at 7.67 eV. It's the lowest in the other methods too.", "In ωB97M-V the lowest dissociative attachment here is e⁻ + Nb(SiMe3)Cl4 → NbCl4⁻ + SiMe3, at -1.07 eV. It's the lowest in the other methods too."]}, "structures": [{"species": "Nb(SiMe3)Cl4", "spin": "singlet", "in_ωB97X-D3(BJ)": {"parts": [{"part": "Nb", "count": 1, "Hirshfeld_charge_e": 0.61}, {"part": "SiMe3", "count": 1, "distances_Å": {"Nb–Si": 2.633}, "Hirshfeld_charge_e": 0.03}, {"part": "Cl", "count": 2, "distances_Å": {"Nb–Cl": 2.263}, "Hirshfeld_charge_e": -0.16}, {"part": "Cl", "count": 1, "distances_Å": {"Nb–Cl": 2.302}, "Hirshfeld_charge_e": -0.15}, {"part": "Cl", "count": 1, "distances_Å": {"Nb–Cl": 2.292}, "Hirshfeld_charge_e": -0.16}], "angles_degrees": {"Cl–Nb–Cl": [94, 95, 130, 159], "Cl–Nb–Si": [78, 81, 115]}, "zero_point_energy_eV": 3.222, "atoms_Å": "Nb 0.000 0.000 0.000; C -2.666 -2.312 0.248; Si -2.462 -0.677 -0.644; C -2.782 -0.939 -2.467; C -3.650 0.649 -0.061; H -1.911 -3.042 -0.085; H -3.659 -2.726 0.004; H -2.589 -2.205 1.339; H -2.192 -1.770 -2.878; H -2.563 -0.038 -3.058; H -3.852 -1.178 -2.593; H -3.726 0.698 1.033; H -3.346 1.642 -0.428; H -4.648 0.433 -0.477; Cl 0.498 2.193 -0.255; Cl -1.120 0.273 1.993; Cl 1.285 -1.699 0.790; Cl 0.344 -0.558 -2.197"}}, {"species": "Nb(SiMe3)Cl4⁺", "spin": "doublet", "⟨S²⟩_in_ωB97M-V": 0.75, "starts_relaxed": {"by the learned potential": 20, "by DFT": 2}, "in_ωB97X-D3(BJ)": {"parts": [{"part": "Nb", "count": 1, "Hirshfeld_charge_e": 0.73, "Hirshfeld_spin": 0.78}, {"part": "SiMe3", "count": 1, "distances_Å": {"Nb–Si": 3.863}, "Hirshfeld_charge_e": 0.48, "Hirshfeld_spin": 0.02}, {"part": "Cl", "count": 1, "distances_Å": {"Nb–Cl": 2.226}, "Hirshfeld_charge_e": -0.07, "Hirshfeld_spin": 0.06}, {"part": "Cl", "count": 1, "distances_Å": {"Nb–Cl": 2.248}, "Hirshfeld_charge_e": -0.1, "Hirshfeld_spin": 0.09}, {"part": "Cl", "count": 1, "distances_Å": {"Nb–Cl": 2.224}, "Hirshfeld_charge_e": -0.07, "Hirshfeld_spin": 0.02}, {"part": "Cl", "count": 1, "distances_Å": {"Nb–Cl": 2.386}, "Hirshfeld_charge_e": 0.02, "Hirshfeld_spin": 0.04}], "angles_degrees": {"Cl–Nb–Cl": [104, 105, 106, 114, 121], "Cl–Nb–Si": [33, 78, 98, 132]}, "zero_point_energy_eV": 3.212, "atoms_Å": "Nb 0.000 0.000 0.000; C -3.016 -2.259 -0.611; Si -3.345 -0.840 -1.741; C -3.707 -1.281 -3.490; C -4.289 0.575 -1.045; H -2.253 -2.940 -1.019; H -3.953 -2.834 -0.515; H -2.726 -1.942 0.401; H -2.998 -2.025 -3.883; H -3.699 -0.396 -4.144; H -4.718 -1.721 -3.535; H -3.902 0.896 -0.068; H -4.293 1.434 -1.733; H -5.336 0.254 -0.904; Cl 1.358 1.758 -0.146; Cl -1.496 0.498 1.602; Cl 0.829 -2.060 0.122; Cl -1.257 0.048 -2.028"}}, {"species": "Nb(SiMe3)Cl4⁻", "spin": "doublet", "⟨S²⟩_in_ωB97M-V": 0.75, "starts_relaxed": {"by the learned potential": 24, "by DFT": 3}, "in_ωB97X-D3(BJ)": {"parts": [{"part": "Nb", "count": 1, "Hirshfeld_charge_e": 0.48, "Hirshfeld_spin": 0.82}, {"part": "SiMe3", "count": 1, "distances_Å": {"Nb–Si": 2.571}, "Hirshfeld_charge_e": -0.26, "Hirshfeld_spin": 0.03}, {"part": "Cl", "count": 2, "distances_Å": {"Nb–Cl": 2.332}, "Hirshfeld_charge_e": -0.27, "Hirshfeld_spin": 0.0}, {"part": "Cl", "count": 2, "distances_Å": {"Nb–Cl": 2.414}, "Hirshfeld_charge_e": -0.33, "Hirshfeld_spin": 0.07}], "angles_degrees": {"Cl–Nb–Cl": [90, 91, 145, 177], "Cl–Nb–Si": [85, 91, 107, 108]}, "zero_point_energy_eV": 3.172, "atoms_Å": "Nb 0.000 0.000 0.000; C -2.846 -2.274 0.305; Si -2.401 -0.684 -0.614; C -2.725 -0.999 -2.446; C -3.594 0.674 -0.065; H -2.184 -3.099 -0.002; H -3.889 -2.567 0.091; H -2.729 -2.133 1.390; H -2.072 -1.802 -2.824; H -2.506 -0.097 -3.040; H -3.777 -1.288 -2.613; H -3.488 0.861 1.014; H -3.382 1.616 -0.595; H -4.638 0.383 -0.279; Cl 0.121 2.328 -0.075; Cl -0.813 0.099 2.271; Cl 1.178 -1.953 0.486; Cl 0.675 -0.134 -2.304"}}], "notes_on_the_results": {"doubts": ["The triplet of Nb(SiMe3)Cl3⁺ lies too close to its singlet to be sure of its spin."]}, "run_times": ["ωB97X-D3(BJ) relaxations of a neutral species, with its vibrations, and its single points in four functionals and with spin–orbit coupling, and its ions at that structure, its Hartree–Fock orbitals and its dipole in small fields, in PySCF (18 atoms): 1,373 s on 16 vCPUs (AMD EPYC).", "search over the ions' shapes, conformers and spins, with the learned potential OrbMol-v2, 4 runs (5 to 18 atoms): 20 to 99 s each on 4 vCPUs (AMD EPYC).", "ωB97X-D3(BJ) relaxations of a cation, with its vibrations, and its single points in four functionals and with spin–orbit coupling, in PySCF (18 atoms): 1,833 s on 16 vCPUs (Intel Xeon).", "ωB97X-D3(BJ) relaxations of an anion, with its vibrations, and its single points in four functionals and with spin–orbit coupling, in PySCF (18 atoms): 4,073 s on 16 vCPUs (AMD EPYC).", "ωB97X-D3(BJ) relaxations of a neutral species, with its vibrations, and its single points in four functionals and with spin–orbit coupling, and its ions at that structure, its Hartree–Fock orbitals and its dipole in small fields, in PySCF, 2 runs (5 to 17 atoms): 630 to 3,287 s each on 8 vCPUs (AMD EPYC).", "ωB97X-D3(BJ) relaxations of a cation, with its vibrations, and its single points in four functionals and with spin–orbit coupling, in PySCF, 2 runs (5 to 17 atoms): 437 to 1,792 s each on 8 vCPUs (AMD EPYC, Intel Xeon).", "ωB97X-D3(BJ) relaxations of an anion, with its vibrations, and its single points in four functionals and with spin–orbit coupling, in PySCF, 2 runs (5 to 17 atoms): 1,121 to 2,683 s each on 8 vCPUs (AMD EPYC).", "ωB97X-D3(BJ) relaxations of a neutral species, with its vibrations, and its single points in four functionals and with spin–orbit coupling, and its ions at that structure, its Hartree–Fock orbitals and its dipole in small fields, in PySCF, 2 runs (1 to 13 atoms): 20 to 498 s each on 4 vCPUs (AMD EPYC).", "ωB97X-D3(BJ) relaxations of a cation, with its vibrations, and its single points in four functionals and with spin–orbit coupling, in PySCF, 2 runs (1 to 13 atoms): 14 to 216 s each on 4 vCPUs (AMD EPYC).", "ωB97X-D3(BJ) relaxations of an anion, with its vibrations, and its single points in four functionals and with spin–orbit coupling, in PySCF, 2 runs (1 to 13 atoms): 13 to 260 s each on 4 vCPUs (AMD EPYC).", "search over shapes, conformers and spins, with the learned potential OrbMol-v2 (17 atoms): 28 s on 4 vCPUs (AMD EPYC)."]}